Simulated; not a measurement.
{"formula": "Ba2NiPt6Si", "space_group": "R-3m", "property": "orbital make-up of the electronic states", "method": {"name": "r²SCAN, with Löwdin's projections of the states", "program": "our DFT code", "known_error": "In our tests on 61 crystals, our DFT code and VASP agreed within 0.05 eV on a centre and 1 point on a share nine times in ten, but another choice of orbitals often changes a share by 10 to 60% of itself, and typically moves a centre by 0.1 eV, or by 0.3 for an early metal's d and 0.7 for a metal's p."}, "notes": ["Our DFT code projects the states on free atoms' orbitals, made orthogonal by Löwdin's method, and our own script averages over energy, so counts and shares are approximate.", "A shell's centre is the mean energy of the middle 80% of its filled states, over all its element's atoms, and its marks are the means around their 10% and 90% points. Its count includes its share of the bonds, so a formally empty shell has one too.", "Energies are from the Fermi level, and states are counted down to −12 eV, or −17 for Ba 5p and Si 3p. A shell may have gaps between its marks, so its centre is a mean and needn't be a level. Weight in a distant band can pull a mark far out, and the centre too.", "Densities of states are of both spins, and are converged to about 5%, except beside narrow peaks and in dips. Those at the Fermi level are averaged over about 0.1 eV, so beside a steep edge they take in its tail.", "The rest of the states lies in shells that aren't named, such as most elements' outer s, or in no orbital, as between the atoms. Most metals' empty p shells aren't projected on, so their neighbours' counts and shares take in part of that weight.", "The empty d shell of Ba is projected on for the shares, and not for the counts.", "The d shell of Ba is wide enough to take in part of the neighbours' states, so its weight at the Fermi level can be too high.", "These states are calculated without spin–orbit coupling, which would split Ba 5p and Pt 5d."], "values": {"filled_shells": {"Ba 5p": {"electrons_per_atom": 6.0, "centre_eV": -13.14, "lower_mark_eV": -13.4, "upper_mark_eV": -12.2}, "Ni 3d": {"electrons_per_atom": 8.9, "centre_eV": -1.6, "lower_mark_eV": -3.8, "upper_mark_eV": -0.5}, "Pt 5d": {"electrons_per_atom": 9.1, "centre_eV": -2.99, "lower_mark_eV": -5.1, "upper_mark_eV": -1.1}, "Si 3p": {"electrons_per_atom": 2.9, "centre_eV": -4.13, "lower_mark_eV": -7.2, "upper_mark_eV": -0.9}}, "states_at_the_fermi_level_per_eV_per_atom": 0.39, "mean_states_per_eV_per_atom_in_ranges_from_the_fermi_level": {"−1.5 to 0 eV": 1.15, "−0.3 to 0 eV": 0.54, "0 to 0.3 eV": 0.38, "0 to 1.5 eV": 0.39}, "shares_at_the_fermi_level_percent": {"Pt 5d": 47, "Ni 3d": 22, "Ba 5d": 6, "Si 3p": 6, "the rest": 19}, "states_at_the_fermi_level_per_eV_per_atom_of_its_element": {"Ba 5d": 0.12, "Ni 3d": 0.85, "Pt 5d": 0.31, "Si 3p": 0.22}}, "structure": {"cell": {"a": 6.824, "c": 15.294}, "sites": [["Ba", "6c", 0, 0, 0.1958], ["Ni", "3a", 0, 0, 0], ["Pt", "18h", 0.1323, 0.8677, 0.6224], ["Si", "3b", 0, 0, 0.5]], "relaxed_in": "r²SCAN", "starting_structure": "a calculated one from the Alexandria database"}, "ground_state": {"method": "r²SCAN", "program": "our DFT code", "energy_above_hull_meV_per_atom": 66, "magnetic_order": "none"}, "notes_on_the_results": {"notes": ["Within 1.5 eV of the Fermi level the density of states, per eV and atom and averaged over about 0.1 eV, is highest (1.89) at −1.25 eV. Within 1.5 eV of the Fermi level it is lowest (0.20) at +0.55 eV."]}, "run_times": {"this_property": ["Our DFT code, r²SCAN single point with density of states, 2 runs (10 atoms, 7×7×7 k-mesh, 12×12×12 k-mesh for the density of states): 33 to 47 s each on 16 vCPUs (Intel Xeon).", "Of these, the runs added for the analysis of the shells (methods run: r²SCAN) used 8.8 vCPU-minutes.", "Of these, the runs added for the analysis of the Fermi level (methods run: r²SCAN) used 13 vCPU-minutes.", "A calculation may also rest on runs that weren't added for it."]}}